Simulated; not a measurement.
{"formula": "CoIn2SnO6", "space_group": "R3", "property": "phonon spectrum", "method": {"name": "harmonic phonons by finite displacements in r²SCAN+U", "program": "The DFT code for the forces and phonopy 4.13 for the interpolation, with our own scripts for the force constants and sums", "known_error": "In our tests of r²SCAN on magnetic insulators, mostly with a U, the highest optical frequency at Γ, without any longitudinal shift, was typically 1% from the measured one and at worst 35% (17 crystals), and the entropy, which lacks the spins' part, up to 22% too low (4)."}, "notes": ["The force constants are from frozen waves at 8 distinct wavevectors, on a superlattice that is at least 10 Å across.", "Its magnetic state has less symmetry than its space group, as has any distortion that comes with it, which can split modes, and where it makes two kinds of one named point, the softer is listed.", "The LO–TO splitting is from Born charges and ε∞ found by perturbation theory with PBEsol+U, on the crystal as relaxed in PBEsol+U, with a U of 3.32 eV on Co, so the longitudinal modes and the highest frequency are less sure than the rest.", "The optical frequencies at Γ are without the shift of the longitudinal modes.", "The sums over the modes are given whether or not the crystal survives to each temperature, and leave out anharmonicity, thermal expansion and the spins' part.", "An instability between the calculated wavevectors could be missed, as could a weak one to a uniform strain.", "The Debye temperature is that of a Debye spectrum with the same mean frequency, and can lie far from the usual one, which rests on the sound waves.", "The dispersion's lines are in the reciprocal axes of the conventional cell, and run from Γ up to the wave that doubles the primitive cell. A point with * is interpolated, which is least sure for the lowest branches, and can make a real mode imaginary. At ζ = 0 the longitudinal modes have their shift for that direction. The moments make some equivalent directions unlike. Each line is only one of those, and its indices don't say which.", "Wavevectors q are in the reciprocal axes of the conventional cell.", "The values leave out spin–orbit coupling.", "The remaining notes are on the crystal's structure and ground state.", "In our tests on oxides, the gap in r²SCAN with a U missed measured ones by 0.5 eV on average, and was about as often too wide as too narrow.", "r²SCAN+U can choose the wrong magnetic order, or give one to a crystal that really has none."], "values": {"has_imaginary_modes": false, "highest_frequency_cm-1": 650, "optical_frequencies_at_gamma_cm-1": [129, 173, 174, 174, 199, 199, 227, 235, 235, 271, 271, 299, 314, 314, 390, 395, 395, 443, 443, 473, 500, 500, 511, 578, 601, 601, 631], "highest_longitudinal_frequency_at_gamma_cm-1": 642, "frequencies_at_zone_boundary_cm-1": {"q = (0, 1/2, 1)": [90, 107, 116, 123, 129, 153, 169, 173, 183, 206, 242, 257, 280, 300, 321, 329, 347, 353, 400, 430, 460, 468, 495, 503, 531, 553, 573, 592, 620, 638], "q = (1/2, 0, 1/2)": [91, 96, 98, 120, 131, 140, 196, 199, 205, 220, 229, 241, 259, 281, 299, 332, 357, 380, 418, 428, 432, 461, 472, 496, 513, 552, 594, 608, 627, 634], "q = (0, 0, 3/2)": [91, 91, 116, 118, 118, 132, 179, 214, 220, 220, 232, 232, 292, 292, 322, 322, 371, 390, 406, 406, 429, 429, 509, 534, 534, 573, 577, 577, 600, 650]}, "dispersion_cm-1": {"(ζ, 0, 0)": {"ζ = 0": [0, 0, 0, 129, 173, 174, 174, 199, 199, 227, 235, 237, 271, 273, 299, 314, 338, 390, 395, 401, 443, 473, 492, 500, 511, 576, 578, 601, 624, 631], "ζ = 3/4*": [80, 87, 114, 127, 135, 147, 173, 183, 205, 221, 241, 246, 279, 292, 309, 331, 353, 372, 410, 422, 442, 465, 489, 506, 522, 557, 584, 593, 614, 642], "ζ = 3/2": [90, 107, 116, 123, 129, 153, 169, 173, 183, 206, 242, 257, 280, 300, 321, 329, 347, 353, 400, 430, 460, 468, 495, 503, 531, 553, 573, 592, 620, 638]}, "(ζ, ζ, 0)": {"ζ = 0": [0, 0, 0, 129, 173, 174, 174, 199, 199, 227, 235, 237, 271, 273, 299, 314, 338, 390, 395, 401, 443, 473, 492, 500, 511, 576, 578, 601, 624, 631], "ζ = 1/3*": [94, 104, 108, 121, 126, 145, 161, 182, 208, 230, 237, 245, 270, 284, 308, 334, 348, 374, 415, 425, 446, 463, 482, 497, 518, 552, 593, 599, 621, 637], "ζ = 1/2": [90, 107, 116, 123, 129, 153, 169, 173, 183, 206, 242, 257, 280, 300, 321, 329, 347, 353, 400, 430, 460, 468, 495, 503, 531, 553, 573, 592, 620, 638]}, "(0, 0, ζ)": {"ζ = 0": [0, 0, 0, 131, 173, 174, 174, 199, 199, 235, 235, 255, 271, 271, 314, 314, 374, 390, 395, 395, 443, 443, 496, 500, 500, 578, 588, 601, 601, 642], "ζ = 3/4*": [55, 56, 94, 126, 148, 148, 167, 209, 210, 234, 237, 239, 274, 289, 310, 326, 373, 391, 395, 404, 439, 439, 502, 510, 515, 575, 590, 594, 594, 646], "ζ = 3/2": [91, 91, 116, 118, 118, 132, 179, 214, 220, 220, 232, 232, 292, 292, 322, 322, 371, 390, 406, 406, 429, 429, 509, 534, 534, 573, 577, 577, 600, 650]}}, "density_of_states": {"bin_width_cm-1": 40, "percent_of_modes": [0, 2, 8, 10, 8, 7, 8, 7, 7, 4, 7, 7, 8, 4, 6, 7, 1]}, "mean_frequency_cm-1": 337, "mean_frequency_by_element_cm-1": {"Co": 197, "In": 173, "Sn": 211, "O": 436}, "debye_temperature_of_the_mean_frequency_K": 647, "widest_gap_cm-1": 16, "branch_groups": [{"branches": 25, "range_cm-1": [0, 535], "kinetic_energy_percent": {"O": 53, "In": 24, "Co": 12, "Sn": 12}}, {"branches": 5, "range_cm-1": [551, 650], "kinetic_energy_percent": {"O": 96}}], "zero_point_energy_meV_per_atom": 62.7, "vibrational_free_energy_meV_per_atom": {"50 K": 63, "100 K": 61, "200 K": 52, "298 K": 35, "600 K": -53, "1000 K": -226}, "vibrational_entropy_J_per_K_mol_atoms": {"50 K": 1.1, "100 K": 4.7, "200 K": 12.8, "298 K": 19.9, "600 K": 35.1, "1000 K": 47.3}, "isochoric_heat_capacity_J_per_K_mol_atoms": {"50 K": 2.8, "100 K": 8.0, "200 K": 15.7, "298 K": 19.6, "600 K": 23.3, "1000 K": 24.3}, "isochoric_specific_heat_at_298_K_J_per_g_K": 0.389, "mean_on_site_force_constant_N_per_m": {"Co": 154, "In": 263, "Sn": 414, "O": 196}, "rms_displacement_along_one_axis_at_298_K_Å": {"Co": 0.072, "In": 0.065, "Sn": 0.059, "O": 0.075}, "rms_displacement_along_one_axis_at_0_K_Å": {"Co": 0.041, "In": 0.033, "Sn": 0.03, "O": 0.053}, "rms_displacement_by_axis_at_298_K_Å": {"Co": {"c": 0.081, "perpendicular to c": 0.068}, "In": {"c": 0.07, "perpendicular to c": 0.062}, "Sn": {"c": 0.063, "perpendicular to c": 0.058}, "O": {"c": 0.08, "perpendicular to c": 0.072}}}, "structure": {"cell": {"a": 5.403, "c": 14.301}, "sites": [["Co", "3a", 0, 0, 0], ["In", "3a", 0, 0, 0.2167], ["In", "3a", 0, 0, 0.718], ["Sn", "3a", 0, 0, 0.5067], ["O", "9b", 0.012, 0.7123, 0.6056], ["O", "9b", 0.0205, 0.3131, 0.1075]], "relaxed_in": "r²SCAN+U (U = 2.3 eV on Co)", "starting_structure": "a calculated one from the Alexandria database"}, "ground_state": {"method": "r²SCAN+U", "program": "dft", "energy_above_hull_meV_per_atom": 26, "magnetic_order": "antiferromagnetic"}, "notes_on_the_results": {"notes": ["The zone's boundary is listed only where a wave doubles the cell. The softest mode there has 58% of its kinetic energy on In, 22% on Sn and 13% on O.", "The forces are those of its calculated antiferromagnetic order at 0 K."]}, "run_times": {"this_property": ["r²SCAN+U single point, 280 runs (spin-polarised): from 12 s (20 atoms, 108 k-points) to 2.8 min (40 atoms, 54 k-points) on 16 vCPUs, summing to 3.5 h.", "PBEsol+U single point, 4 runs (20 atoms, spin-polarised): from 18 s (24 k-points, light settings) to 31 s (36 k-points) on 4 vCPUs (Intel Xeon), summing to 93 s.", "PBEsol+U single point, 2 runs (20 atoms, spin-polarised): 17 s (168 k-points) and 26 s (192 k-points) on 16 vCPUs (AMD EPYC).", "PBEsol+U search for the lowest filling of the orbitals, 2 runs (20 atoms, 12 k-points, spin-polarised, light settings): 7 to 23 s each on 4 vCPUs.", "PBEsol+U relaxation (20 atoms, 80 k-points, spin-polarised, 6 steps): 25 s on 16 vCPUs (AMD EPYC).", "PBEsol+U single point with band energies, 2 runs (20 atoms, 168 k-points, spin-polarised): 19 s (bands at 7 k-points) and 2.2 min (bands at 274 k-points) on 16 vCPUs.", "PBEsol+U DFPT permittivity and Born charges with their ground state (20 atoms, 90 k-points, 720-point k-mesh for the field's response in a reduced basis, spin-polarised): 11 min on 32 vCPUs (Intel Xeon).", "phonopy, phonon spectrum and thermal properties from given force constants (10 atoms): 6 s on 4 vCPUs (AMD EPYC).", "phonopy, phonon density of states from given force constants (10 atoms): 3 s on 4 vCPUs (AMD EPYC).", "phonopy, phonon dispersion from given force constants (10 atoms): 2 s on 4 vCPUs (AMD EPYC).", "Together these used 63 vCPU-hours."]}}